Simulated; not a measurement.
{"formula": "Cr2AlB2", "space_group": "P4/mbm", "property": "plasma frequency and Fermi velocity", "method": {"name": "r²SCAN", "program": "The DFT code and BoltzTraP2 26.3.1", "known_error": "In our tests on 28 metals, its plasma frequencies missed the measured ones by 13% in the median and were mostly too high, most of all in the magnets Fe and FeSn, at 1.7 and 2.6 times the measured."}, "notes": ["BoltzTraP2 interpolated the bands from 366 irreducible k-points. The sums over the Fermi surface are at 300 K, without spin–orbit coupling. The plasma frequency is Drude's, unscreened. All electrons are taken to have one mean free path λ, which isn't calculated. Correlations that make electrons heavier are left out.", "These are the figures of the magnetic order that is given, and can change much with that order.", "The remaining notes are on the crystal's structure and ground state.", "r²SCAN puts the magnetic metals Cr, Fe and Co too low in energy beside many of their compounds, so one that has been made can seem unstable, most of all where that element is among its competing phases."], "caution": "The crystal's structure or ground state is in some doubt; see the notes after the results.", "values": {"plasma_frequency_eV": 3.43, "rms_fermi_velocity_1e5_m_per_s": 3.13, "resistivity_times_mean_free_path_1e-16_ohm_m2": 13.8, "lowest_plasma_frequency_eV": 2.09, "highest_plasma_frequency_eV": 5.16, "resistivity_times_mean_free_path_along_best_axis_1e-16_ohm_m2": 6.46, "resistivity_times_mean_free_path_along_worst_axis_1e-16_ohm_m2": 32.2}, "structure": {"cell": {"a": 5.568, "c": 2.928}, "sites": [["Cr", "4g", 0.1717, 0.6717, 0], ["Al", "2b", 0, 0, 0.5], ["B", "4h", 0.3869, 0.8869, 0.5]], "relaxed_in": "r²SCAN", "starting_structure": "a calculated one from the Alexandria database"}, "ground_state": {"method": "r²SCAN", "program": "dft", "energy_above_hull_meV_per_atom": 23, "magnetic_order": "antiferromagnetic"}, "notes_on_the_results": {"notes": ["The plasma frequency is 2.09 eV in the ab plane and 5.16 along c, with a root mean square of 3.43. On their own k-mesh, these sums have 0.42 states per eV and atom at the Fermi level.", "The resistivity times λ is 32.2 × 10⁻¹⁶ Ω m² in the ab plane and 6.46 along c, with a harmonic mean of 13.8.", "The remaining notes are on the crystal's structure and ground state.", "The crystal lies 23 meV per atom above another structure of this formula, one from the Materials Project in space group Cmmm.", "DFT often gives a metal weak moments that the real one lacks, so this one's may not be real."]}, "run_times": {"this_property": ["r²SCAN single point with band energies, 3 runs (10 atoms, 980 k-points, spin-polarised): from 10 s (bands at 144 k-points) to 17 s (bands at 366 k-points) on 16 vCPUs, summing to 42 s.", "BoltzTraP2, band interpolation and Boltzmann transport, 2 runs (10 atoms, 8 bands): 4 s (144 irreducible k-points) and 4 s (366 irreducible k-points) on 4 vCPUs (Intel Xeon).", "Together these used 12 vCPU-minutes."]}}